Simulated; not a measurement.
{"formula": "HfTaAl2", "space_group": "P4/mmm", "property": "optical response and colour of a metal", "method": {"name": "r²SCAN", "program": "dft", "known_error": "In our tests on 21 metals, its reflectance near 633 nm missed the measured one by 4 percentage points in the median, but by 19 to 28 in copper, TiN and AuAl₂, and in an earlier test by 38 in VN."}, "notes": ["The spectrum is that of independent particles, without local fields or spin–orbit coupling. The free electrons' damping isn't calculated, but taken as 0.1 eV. The transitions between bands are smeared by 0.1 eV, and their lifetimes, which would smooth peaks and dips, are left out.", "A reflectance is a flat surface's at normal incidence, and the colour is that of its mirror reflection in daylight. They and ε are means over polarisations. The film is free-standing and has that mean ε, and the sunlight is AM1.5G. The sphere is far smaller than the wavelength, and a value for a range is a mean over photon energy. The dip is the lowest clear local minimum from 390 to 750 nm, and its place is only rough.", "The lowest plasmon is taken as the first energy at which ε₁ rises through zero with an ε₂ under 2, or under 5 if that zero is sharp. The strongest peak of energy loss can lie far higher. Over 8 eV ε₁ often grazes zero, so the plasmon can be many eV wide, and another zero could have counted. Its energy hasn't been tested against measurement."], "structure": {"cell": {"a": 4.11, "c": 4.143}, "sites": [["Hf", "1a", 0, 0, 0], ["Ta", "1c", 0.5, 0.5, 0], ["Al", "2e", 0, 0.5, 0.5]], "relaxed_in": "r²SCAN", "starting_structure": "a calculated one from the Alexandria database"}, "values": {"unscreened_plasma_energy_of_free_electrons_eV": 6.06, "polarisation_of_plasmon_and_onset": "none, as they are those of the mean ε", "lowest_plasmon_eV": 17.97, "interband_onset_eV": null, "reflectance_percent": {"450 nm": 44, "550 nm": 53, "633 nm": 57, "650 nm": 58}, "permittivity_at_633_nm": {"ε1": -4.5, "ε2": 18}, "dip_in_reflectance": {"wavelength_nm": 450, "reflectance_percent": 44}, "interband_ε2": {"0.5 eV": 27, "0.75 eV": 36, "1 eV": 33, "1.25 eV": 26, "1.5 eV": 22, "2 eV": 17, "3 eV": 14, "5 eV": 9.1}, "plasmonic_quality_−ε1/ε2_at_633_nm": 0.25, "colour_CIELAB": {"L*": 78, "a*": 1, "b*": 8, "C*": 8}, "sunlight_absorbed_by_an_opaque_piece_percent": 39, "daylight_through_a_10_nm_film_percent": 29, "width_of_hyperbolic_range_eV": 0.0, "absorption_of_a_small_sphere_in_water_um2_per_um3": {"400 to 700 nm": 17, "700 to 1350 nm": 5.3}, "mean_interband_ε2_from_800_to_2500_nm": 30}, "ground_state": {"method": "r²SCAN", "program": "dft", "energy_above_hull_meV_per_atom": 106, "magnetic_order": "none"}, "notes_on_the_results": {"notes": ["The free electrons' plasma energy is 6.06 eV (6.1 across c and 6.0 along c). The mean ε₁ first rises through zero at 2.56 eV, but with an ε₂ of 13 that is too damped to count as a plasmon. The lowest zero that is sharp, or has little loss, is the plasmon at 17.97 eV.", "Up to 8 eV, the mean ε₂ of the transitions between bands has a local peak of 37 at 0.8 eV. It is already over 1 at 0.3 eV, the lowest energy that is looked at, so no onset is given. A clear window, in which it stays under 1 just above the plasmon, is looked for only where the plasmon lies under 5 eV.", "At 633 nm, depending on the polarisation, it reflects 59% across c and 52% along c, a contrast of 7 points.", "The absorption of a small sphere of it in water has no strong, clear peak between 0.5 and 5 eV, but rises to 49 μm² per μm³ by 5 eV. The sphere's plasmon needs ε₁ near −3.5 and a small ε₂.", "From 6.07 eV to 7.03 eV, ε₁ is negative for one polarisation and positive for another, and that is the widest of several such stretches. But to count as hyperbolic it has to be larger in size than ε₂ in both, and no such range is 0.05 eV wide. Within that stretch it comes nearest at 6.40 eV, where ε is −4.1 + 8.9i across c and 0.82 + 7.7i along c."]}, "run_times": {"this_property": ["r²SCAN single point with independent-particle optics (4 atoms, 864 k-points, 57 bands, k·p interpolation between the k-points): 61 s on 4 vCPUs (Intel Xeon)."]}}